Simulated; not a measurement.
{"formula": "ScMg4Ga5", "space_group": "P4/mmm", "property": "electric field gradients and quadrupole couplings", "method": {"name": "r²SCAN", "program": "dft", "known_error": "In our tests on 74 crystals, 83 quadrupole couplings of various elements lay typically 10% from the measured ones, and within 25% four times in five, though small ones can be far off."}, "caution": "Some of these results are doubtful; see the notes after them.", "structure": {"cell": {"a": 3.36, "c": 16.424}, "sites": [["Sc", "1a", 0, 0, 0], ["Mg", "2g", 0, 0, 0.2024], ["Mg", "2g", 0, 0, 0.4], ["Ga", "1d", 0.5, 0.5, 0.5], ["Ga", "2h", 0.5, 0.5, 0.1029], ["Ga", "2h", 0.5, 0.5, 0.3001]], "relaxed_in": "r²SCAN", "starting_structure": "a calculated one from the Alexandria database"}, "values": {"sites": null}, "ground_state": {"method": "r²SCAN", "program": "dft", "energy_above_hull_meV_per_atom": 87, "magnetic_order": "none"}, "notes_on_the_results": {"notes": ["The gradients are for atoms at rest. Vzz is the tensor's principal value of largest size, in 10²¹ V/m², and η its asymmetry. C_Q is the size of eQVzz/h, for ⁶⁹Ga, which has spin 3/2 and Q = +171 mb (Stone, IAEA, INDC(NDS)-0833, 2021). A site's number counts its element's sites in the structure's order. None is given as a value, since a gradient at Ga didn't settle.", "The gradient at Ga1 didn't settle, since its Vzz of about +0.67 changes by 0.20 on a coarser mesh of k-points.", "At Ga2, Vzz = +0.78 along c and η = 0, so ⁶⁹Ga has C_Q = 3.21 MHz and its NQR line at 1.61 MHz. A coarser mesh of k-points changes it by 21%.", "At Ga3, Vzz = −0.81 along c and η = 0, so ⁶⁹Ga has C_Q = 3.36 MHz and its NQR line at 1.68 MHz. A coarser mesh of k-points changes it by 14%.", "By Löwdin's projections, Ga2's p orbital along the axis of Vzz holds 0.85 electrons, and the two across it 0.89 each on average; Ga3's p orbital along the axis of Vzz holds 0.95 electrons, and the two across it 0.95 each on average. These counts move charge from anions to cations, so they compare only between sites with like neighbours, and to about 0.03 electron. In our tests an imbalance of under 0.2 electron followed the gradient poorly.", "Vzz at other sites: Sc +1.52, Mg1 −0.27, Mg2 −0.13.", "At another element's site that isn't called unsure, a coarser mesh of k-points may change the gradient by up to a quarter, or by 0.04 × 10²¹ V/m² where it is small.", "The remaining notes are on the crystal's structure and ground state.", "Started from a learned potential's guess instead, DFT relaxes the crystal into another form, with space group P4/mmm and 18.50 Å³ per atom, which is 4 meV per atom lower."]}, "run_times": {"this_property": ["r²SCAN single point with electric field gradients (10 atoms, 2,166 k-points): 17 s on 16 vCPUs (Intel Xeon).", "r²SCAN single point with electric field gradients (10 atoms, 1,024 k-points): 22 s on 4 vCPUs (AMD EPYC).", "r²SCAN single point (10 atoms, 484 k-points): 17 s on 4 vCPUs (AMD EPYC).", "Together these used 7.1 vCPU-minutes."]}}